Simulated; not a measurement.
{"material": "A free film of polar orthorhombic (Pca2₁) HfO2 with (001) faces, 12 layers of cations thick, at its crystal's own lattice, bare", "series": ["A free film of polar orthorhombic (Pca2₁) HfO2 with (001) faces, at its crystal's own lattice, bare. What changes is the thickness.", "A free film of HfO2 with faces that come from the fluorite cube's {100}, 12 layers of cations thick, at its crystal's own lattice, bare. What changes is the phase and its face.", "A free film of a compound in the phase polar orthorhombic (Pca2₁) with (001) faces, 12 layers of cations thick, at its crystal's own lattice, bare. What changes is the compound.", "A free film of polar orthorhombic (Pca2₁) HfO2 with (001) faces, 12 layers of cations thick, at its crystal's own lattice. What changes is what cancels the polarisation's bound charge."], "method": "Plane-wave PAW DFT in VASP 6.6.1, with static nuclei and a 600 eV cutoff, on a neutral periodic film of Hf24O48 with 14 Å of vacuum and a dipole correction. It was cut from the crystal's r²SCAN+rVV10 structure (indexed on a cell of 5.225, 5.015 and 5.038 Å at 90.0°, 90.0° and 90.0°), with a face of 5.015 × 5.225 Å at 90.0°. Energies are on a 2×2 k-mesh that is shifted off Γ. Levels are on a 2×2 one with Γ, which can miss a band's edge, and so are HSE06's energies, as differences from r²SCAN+rVV10's. One-shot HSE06 is HSE06's energy and levels on r²SCAN+rVV10's orbitals, without self-consistency. There is no vibrational energy, substrate or electrode. The learned potential PET-MAD, with an electrostatic term of ours, relaxed 340 arrangements of a face on 1 cut between the layers of cations, with the inside held, and then 50 whole films. It also relaxed 3 starts made from the forms that like films take at another thickness or strain, in a smaller cell or in a like compound. With steps from PET-MAD, r²SCAN+rVV10 relaxed 4 structures, and this is the lowest. The others ended +0.38, +0.47 and +1.10 eV from it. One that only DFT keeps may have little or no barrier against leaving its phase. No larger cell was searched, and no other phase unless this film or a like one fell into it. Every atom was free, with no symmetry. The other functionals' values are single points on that structure and on its crystal's. By our own marks, a film keeps its phase if at most a twentieth of its middle layers' bonds break, as few are new, and as vectors they lie within 0.35 Å of the crystal's on average. A bond that moves by over 1.2 Å counts as broken.", "known_errors": ["r²SCAN+rVV10's bare surface energies, as means over Wulff shapes, against 17 measured on oxides, nearly all by calorimetry on powders: 28% off on average (our mark is 25%), and 7 are too large in size; the changes between them are 79% off (mark 50%), and 37 of 49 go the right way. This missed our marks. The measurements disagree too: monoclinic ZrO2 has 3.45 J/m² by its heat of solution (Radha et al., 2009), and 1.93 by that of adsorbing water (Drazin and Castro, 2015).", "r²SCAN+rVV10's shifts of the outer atoms, against 18 from diffraction on TiO2, Al2O3, MgO and ZnO: 64% off on average (our mark is 40%), and 12 are too large in size; 16 of 18 have the right sign. This missed our marks.", "The crystals' ionisation energies in HSE06, one-shot or self-consistent, against 9 from photoemission on oxides and GaN: 7% off on average (our mark is 10%), and 3 are too large in size; the changes between them are 71% off (mark 50%), and 24 of 27 go the right way. This missed our marks.", "A search with twice the effort, from another seed, found a lower form, by over 0.02 J/m², in 0 of 40 bare films that keep their phase. The largest gain was 0.00 J/m², or 0% of their mean surface energy.", "The records give the forms so found, but a film with no such start may have missed as much.", "In PBEsol, Quantum ESPRESSO's energies for each area differ from VASP's by 1.1% on average, in 82 of our bare films.", "On average over the 348 of our bare HfO2 films that had both, one-shot HSE06 differs from self-consistent HSE06 by 0.3% in the energy for each area, +0.05 eV (+0.6%) in the ionisation energy and +0.13 eV (+2.5%) in the gap.", "Another code, our DFT code, with its own PAW files, puts the polar, antipolar and tetragonal crystals' r²SCAN+rVV10 energies over the monoclinic's within 2.1 meV per cation of VASP's, and within 3.5%."], "doubts": ["Some of these results are doubtful; see the notes after them."], "thickness_at_the_crystal's_density_nm": 3.02, "r²SCAN+rVV10_phase": "Of the 70 bonds that its middle has as cut, it has broken 16, and it has made 0 new. As vectors they lie 1.03 Å from the crystal's. The coordination there is 6.7. So it has left its phase, as it was cut. Of the compound's crystals that we calculated, each turned and strained to fit, the nearest to its middle is monoclinic (P2₁/c), with the atoms a root-mean-square 0.06 Å off, and the next is polar orthorhombic (Pca2₁), at 0.46 Å.", "energies": {"about": "The film's energy over that of its crystal, for the area of its two faces, so it's their mean.", "excess_energy_J_per_m2": {"r²SCAN+rVV10": 2.14, "r²SCAN": 1.737, "PBEsol": 1.666, "LDA": 2.058, "one-shot HSE06": 1.486, "spread_as_percent_of_the_main_value": 31}, "the_compound's_usual_phase": "monoclinic (P2₁/c)", "the_film's_energy_over_that_phase's_crystal_meV_per_cation": {"r²SCAN+rVV10": 336.4, "r²SCAN": 298.4, "PBEsol": 287.1, "LDA": 329.0, "one-shot HSE06": 274.4}, "its_own_crystal's_part_of_that_meV_per_cation": {"r²SCAN+rVV10": 44.8, "r²SCAN": 61.7, "PBEsol": 60.0, "LDA": 48.6, "one-shot HSE06": 71.9}}, "r²SCAN+rVV10_stress": {"about": "The film's stress beyond its crystal's, as the mean of its two faces. It's positive where a face would shrink, and x is along the cell's first axis.", "excess_stress_N_per_m": {"xx": -2.93, "yy": 7.07, "xy": 5.06}}, "r²SCAN+rVV10_polarisation": {"the_crystal's_bound_charge_by_formal_charges": "0.91 e on each face of the cell (56 μC/cm²), positive on the bottom"}, "levels_eV": {"the_top's_vacuum_over_the_bottom's": {"r²SCAN+rVV10": -0.02, "r²SCAN": -0.02, "PBEsol": -0.01, "LDA": -0.01}, "about_the_edges": "Against the vacuum beside each face. The film's own edges are its last filled and first empty levels, wherever in the film they lie.", "the_film's_own_edges": {"r²SCAN+rVV10": {"top": {"ionisation_energy": 7.46, "electron_affinity": 3.25}, "bottom": {"ionisation_energy": 7.47, "electron_affinity": 3.26}, "gap": 4.21}, "one-shot HSE06": {"top": {"ionisation_energy": 8.23, "electron_affinity": 2.78}, "bottom": {"ionisation_energy": 8.24, "electron_affinity": 2.79}, "gap": 5.45}}}, "r²SCAN+rVV10_structure": {"about": "Coordinations are Hoppe's effective ones, with their weighted bond lengths. An anion's charge is Bader's, with its hydrogens'. A face's anions are those down to 1.2 Å under its outer layer of cations.", "space_group_within_0.05_A": "P1", "its_cut_leaves_two_like_faces": false, "the_crystal": {"coordination": 6.8, "bond_A": 2.131, "bader_charge_e": 2.66, "anions": ["4 O on 3 cations at 2.10 Å, -1.32 e", "4 O on 4 cations at 2.17 Å, -1.34 e"]}, "layers_of_cations_from_the_top": {"coordination": [4.7, 5.9, 6.4, 6.6, 6.7, 6.7, 6.7, 6.7, 6.5, 6.1, 6.0, 4.8], "bond_A": [2.032, 2.086, 2.118, 2.121, 2.122, 2.122, 2.122, 2.121, 2.122, 2.102, 2.101, 2.049], "bader_charge_e": [2.58, 2.63, 2.65, 2.65, 2.65, 2.65, 2.65, 2.65, 2.65, 2.64, 2.64, 2.59]}, "spacings_between_them_A": [2.731, 2.625, 2.629, 2.612, 2.603, 2.602, 2.612, 2.625, 2.62, 2.638, 2.656], "their_changes_from_the_crystal's_percent": [8.4, 4.2, 4.4, 3.7, 3.3, 3.3, 3.7, 4.2, 4.0, 4.7, 5.4], "each_face's_anions_and_any_foreign_ones_inside": {"top": ["2 O on 2 cations at 2.01 Å, -1.27 e", "2 O on 3 cations at 2.08 Å, -1.31 e"], "bottom": ["2 O on 2 cations at 2.02 Å, -1.27 e", "1 O on 3 cations at 2.06 Å, -1.29 e", "1 O on 4 cations at 2.26 Å, -1.35 e"]}, "cell_A": [[5.015, 0.0, 0.0], [0.0, 5.225, 0.0], [0.0, 0.0, 44.9]], "fractional_positions": {"O": "0.3035 0.8876 0.8439; 0.7929 0.3786 0.8410; 0.7762 0.8482 0.8046; 0.2628 0.3511 0.8039; 0.2323 0.8051 0.7846; 0.7228 0.2820 0.7787; 0.6641 0.7569 0.7462; 0.2542 0.2107 0.7385; 0.1786 0.6997 0.7289; 0.7890 0.1585 0.7181; 0.7077 0.6520 0.6902; 0.3388 0.2153 0.6782; 0.2433 0.7300 0.6714; 0.8810 0.2937 0.6572; 0.7778 0.7987 0.6335; 0.4218 0.2243 0.6190; 0.3200 0.7074 0.6136; 0.9692 0.1310 0.5978; 0.8532 0.6288 0.5763; 0.5039 0.2092 0.5605; 0.4002 0.7274 0.5556; 0.0525 0.3082 0.5395; 0.9328 0.8081 0.5186; 0.5851 0.2272 0.5024; 0.4812 0.7089 0.4976; 0.1320 0.1287 0.4818; 0.0163 0.6310 0.4603; 0.6655 0.2072 0.4445; 0.5635 0.7240 0.4392; 0.2076 0.2980 0.4246; 0.1055 0.7921 0.4009; 0.7433 0.2290 0.3866; 0.6465 0.7143 0.3803; 0.2786 0.1515 0.3679; 0.1996 0.6613 0.3397; 0.8101 0.2027 0.3288; 0.7356 0.7112 0.3211; 0.3198 0.2578 0.3119; 0.2987 0.7608 0.2803; 0.7436 0.3022 0.2713; 0.7857 0.8110 0.2605; 0.2134 0.3310 0.2549; 0.2522 0.8434 0.2214; 0.6674 0.3117 0.2138; 0.7182 0.7951 0.1999; 0.1427 0.2640 0.1947; 0.1817 0.7497 0.1611; 0.6468 0.2572 0.1561", "Hf": "0.0604 0.6433 0.8242; 0.5547 0.1298 0.8218; 0.4140 0.5038 0.7638; 0.9435 0.9951 0.7606; 0.4697 0.9249 0.7080; 0.0274 0.4243 0.6995; 0.5460 0.5129 0.6497; 0.1137 0.0096 0.6406; 0.6272 0.9242 0.5916; 0.1957 0.4253 0.5824; 0.7082 0.5103 0.5337; 0.2770 0.0104 0.5244; 0.7894 0.9250 0.4757; 0.3580 0.4240 0.4664; 0.8714 0.5088 0.4175; 0.4400 0.0125 0.4083; 0.9585 0.9231 0.3588; 0.5147 0.4267 0.3501; 0.0396 0.4984 0.2968; 0.5785 0.0051 0.2954; 0.4943 0.5861 0.2408; 0.9582 0.0957 0.2339; 0.4168 0.0089 0.1803; 0.8885 0.5031 0.1761"}}, "notes_on_the_results": {"doubts": ["This film has left the phase that it was cut from, so its values are those of what it became, and its energy for each area isn't that phase's surface energy. ", "It left that phase in PET-MAD's search, and r²SCAN+rVV10 has no result from a start that had it, so the phase may yet survive in DFT.", "The electrons of 3 other starts didn't converge, so a lower form may have been missed."]}, "run_times": ["a crystal's r²SCAN+rVV10 relaxation in VASP, with steps from PET-MAD, 6 runs (12 atoms): 264 to 519 s each on 8 vCPUs (AMD EPYC).", "a search of the faces with the learned potential PET-MAD, 2 runs (72 atoms): 397 to 867 s each on 16 vCPUs (AMD EPYC, Intel Xeon).", "a film's r²SCAN+rVV10 relaxation in VASP, with steps from PET-MAD, 7 runs (72 atoms): 1,326 to 8,194 s each on 32 vCPUs (AMD EPYC, Intel Xeon).", "a film's relaxation in VASP, with steps from PET-MAD, with no result, 6 runs: 2,450 to 8,593 s each on 32 vCPUs (AMD EPYC, Intel Xeon).", "relaxations with the learned potential PET-MAD (72 atoms): 138 s on 8 vCPUs (AMD EPYC).", "a film's single points in VASP, in r²SCAN+rVV10, r²SCAN, PBEsol and the LDA, with Bader's charges by critic2 (72 atoms): 1,334 s on 32 vCPUs (Intel Xeon).", "a film's one-shot HSE06 single point in VASP, after one in r²SCAN+rVV10 (72 atoms): 1,408 s on 16 vCPUs (AMD EPYC).", "a crystal's single points in VASP, in r²SCAN+rVV10, r²SCAN, PBEsol and the LDA, with Bader's charges by critic2, 2 runs (12 atoms): 144 to 257 s each on 8 vCPUs (AMD EPYC).", "a crystal's one-shot HSE06 single point in VASP, after one in r²SCAN+rVV10, 3 runs (12 atoms): 109 to 135 s each on 8 vCPUs (AMD EPYC).", "a crystal's r²SCAN+rVV10 relaxation in VASP, with steps from PET-MAD, 3 runs (12 to 24 atoms): 415 to 482 s each on 16 vCPUs (AMD EPYC).", "a crystal's single points in VASP, in r²SCAN+rVV10, r²SCAN, PBEsol and the LDA, with Bader's charges by critic2 (12 atoms): 176 s on 16 vCPUs (AMD EPYC)."]}